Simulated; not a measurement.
{"formula": "Sr3Mn2O6", "space_group": "I4/mmm", "property": "lattice thermal conductivity", "of": {"temperature_K": 300}, "method": {"name": "the phonons' Boltzmann equation with three-phonon, four-phonon and isotope scattering but none by spins, and wave-like tunnelling between branches, on forces from r²SCAN+U", "program": "The DFT code, phono3py 4.13 and FourPhonon 1.3, with our own scripts for the force constants", "known_error": "In our test of r²SCAN near 300 K on 44 crystals that are bonded in three dimensions, it lay typically 13% above single crystals' measured values and 50% above polycrystals', and one in ten was off by a factor of 2. None of those was a metal or a magnet, or held hydrogen."}, "notes": ["The crystal is taken as perfectly ordered, and any mixing of its elements on one kind of site, as in a solid solution, would usually lower the conductivity, and greatly if their masses differ widely.", "The conductivity is a mean over directions, for the perfect lattice as it is at 0 K, whether or not that survives to this temperature.", "The force constants were fitted to the forces in 42 randomly displaced supercells, with Born charges found by perturbation theory with PBEsol+U, on the crystal as relaxed in that, with a U of 3.9 eV on Mn.", "The strongest bonds set the cubic forces' share, which says little of a loosely held atom.", "The carriers' medians are weighted by the heat that each mode carries, and that of the free path needn't be the product of the other two. These medians follow whichever modes still carry the heat, so more scattering can raise them.", "Branches are counted from the lowest at each wavevector.", "The phonons' mesh has 726 wavevectors, and a listed mode's share of the heat is that of all its equivalent wavevectors together. The modes nearest Γ also stand for the longer waves that the mesh misses, so their shares, and those of the lowest frequencies, depend on the mesh.", "Tunnelling between branches is in the conductivity, and is left out of the shares of the heat and of the medians.", "An element's sites are numbered in the order in which the structure lists them.", "The heat capacity and the diffusivity too are the vibrations' alone.", "Wavevectors q are in the reciprocal axes of the conventional cell.", "The remaining notes are on the crystal's structure and ground state.", "In our tests on oxides, the gap in r²SCAN with a U missed measured ones by 0.5 eV on average, and was about as often too wide as too narrow.", "r²SCAN+U can choose the wrong magnetic order, or give one to a crystal that really has none."], "caution": "The crystal's structure or ground state is in some doubt; see the notes after the results.", "structure": {"cell": {"a": 3.807, "c": 20.427}, "sites": [["Sr", "2a", 0, 0, 0], ["Sr", "4e", 0, 0, 0.1843], ["Mn", "4e", 0, 0, 0.4029], ["O", "4e", 0, 0, 0.3045], ["O", "8g", 0, 0.5, 0.0839]], "relaxed_in": "r²SCAN+U (U = 1.7 eV on Mn)", "starting_structure": "a calculated one from the Alexandria database"}, "values": {"conductivity_W_per_m_K": 5.8, "conductivity_by_axis_W_per_m_K": {"a": 6.6, "b": 6.6, "c": 4.2}, "isotopically_pure_conductivity_W_per_m_K": 5.8, "conductivity_in_100_nm_grains_W_per_m_K": 4.2, "conductivity_by_axis_within_one_100_nm_grain_W_per_m_K": {"a": 5.0, "b": 5.0, "c": 2.5}, "frequency_below_which_heat_is_carried_in_100_nm_grains_cm-1": {"50%": 105, "90%": 328}, "percent_of_heat_by_the_lowest_three_branches_in_100_nm_grains": 49, "lattice_thermal_diffusivity_mm2_per_s": 2.3, "isochoric_heat_capacity_MJ_per_m3_K": 2.55, "heat_carriers": {"median_free_path_nm": 22, "median_speed_km_per_s": 3.4, "median_lifetime_ps": 6.7, "percent_of_heat_capacity_that_carries_half_the_heat": 1.0}, "frequency_below_which_heat_is_carried_cm-1": {"50%": 77, "90%": 297}, "percent_of_heat_by_frequency_cm-1": {"0 to 50": 27, "50 to 100": 35, "100 to 150": 12, "150 to 200": 6, "200 to 250": 5, "250 to 300": 6, "300 to 350": 3, "350 to 400": 2, "over 400": 4}, "percent_of_heat_by_branch": {"1": 23, "2": 19, "3": 20, "4": 3, "5": 4, "6": 1, "7 to 33": 30}, "modes_that_carry_the_most_heat": [{"branch": 3, "at": "q = (1/11, 0, 1/3)", "equivalent_wavevectors": 8, "frequency_cm-1": 62, "speed_km_per_s": 6.1, "lifetime_ps": 16, "percent_of_heat": 5.4}, {"branch": 3, "at": "q = (1/11, 0, 0)", "equivalent_wavevectors": 4, "frequency_cm-1": 53, "speed_km_per_s": 6.3, "lifetime_ps": 20, "percent_of_heat": 4.7}, {"branch": 1, "at": "q = (1/11, 0, 0)", "equivalent_wavevectors": 4, "frequency_cm-1": 28, "speed_km_per_s": 3.6, "lifetime_ps": 41, "percent_of_heat": 3.2}, {"branch": 3, "at": "q = (0, 0, 1/3)", "equivalent_wavevectors": 2, "frequency_cm-1": 33, "speed_km_per_s": 6.1, "lifetime_ps": 49, "percent_of_heat": 3.2}, {"branch": 1, "at": "q = (1/11, 0, 1/3)", "equivalent_wavevectors": 8, "frequency_cm-1": 36, "speed_km_per_s": 3.5, "lifetime_ps": 25, "percent_of_heat": 3.0}, {"branch": 2, "at": "q = (1/11, 0, 1/3)", "equivalent_wavevectors": 8, "frequency_cm-1": 40, "speed_km_per_s": 4.0, "lifetime_ps": 18, "percent_of_heat": 2.8}, {"branch": 2, "at": "q = (1/11, 0, 0)", "equivalent_wavevectors": 4, "frequency_cm-1": 35, "speed_km_per_s": 4.2, "lifetime_ps": 22, "percent_of_heat": 2.4}, {"branch": 1, "at": "q = (0, 0, 1/3)", "equivalent_wavevectors": 2, "frequency_cm-1": 19, "speed_km_per_s": 3.5, "lifetime_ps": 96, "percent_of_heat": 2.1}], "heat_capacity_weighted_anharmonic_linewidth_percent_of_frequency": 2.2, "cubic_forces_at_classical_thermal_displacements_percent_of_harmonic": 15, "four_phonon_percent_of_heat_carrying_phonons_scattering": 8, "tunnelling_percent_of_conductivity": 6}, "ground_state": {"method": "r²SCAN+U", "program": "dft", "energy_above_hull_meV_per_atom": 27, "magnetic_order": "antiferromagnetic"}, "notes_on_the_results": {"notes": ["The forces are those of the antiferromagnetic state that was calculated, at 0 K. Its spins or orbitals then have less symmetry than the crystal, so the fit averages the force constants over their domains, and misses the harmonic forces by 1.3%. Heat that the spins carry is left out, and so is their scattering of phonons. That scattering would lower the lattice's part, above all where the spins are disordered. In our test at 300 K, MnF₂, MnO and MnTe, and NiO and Fe₂O₃ with a U, came out at 0.7 to 1.4 times their measured conductivities, but Cr₂O₃ at 3.4 times.", "The conductivity would be 8% higher without four-phonon scattering, and 1% lower in the relaxation-time approximation.", "Our own correction for the longest sound waves, which phono3py's mesh samples poorly, gives 12% of the conductivity.", "The grains' walls are taken to scatter every phonon. The conductivity in grains includes 0.37 W/(m K) of tunnelling, which was calculated again with the walls' scattering added to the modes' widths. The values by axis within one grain include tunnelling.", "Tunnelling isn't calculated again for the mean values without four-phonon scattering and with one isotope of each element, but is held at 0.37 W/(m K).", "By the fitted force constants, the lowest optical mode at Γ is 95 cm⁻¹, moving the atoms mostly perpendicular to c, with 72% of its kinetic energy on Sr (72% on Sr2) and 19% on Mn; and the lowest mode of the waves that double the cell, at the zone-boundary point q = (0, 0, 1), is 55 cm⁻¹, moving the atoms mostly perpendicular to c, with 52% of its kinetic energy on Sr (33% on Sr1 and 20% on Sr2), 27% on Mn and 21% on O (18% on O2). A mode can be low because its atoms are heavy, so these shares needn't show which atom is held most loosely.", "A separate calculation of its harmonic spectrum, by frozen waves, found no imaginary mode at its own wavevectors.", "The remaining notes are on the crystal's structure and ground state.", "Another structure of this formula, one built by analogy with a form of Sr₃Co₂O₆, in space group R-3c, lies 23 meV per atom below the crystal.", "In rougher runs, whose k-points may differ, another magnetic order lies only 1.7 meV per Mn above the one that is given, and has a gap in r²SCAN+U that is about 0.8 eV narrower."]}, "run_times": {"this_property": ["Drawing of randomly displaced supercells: 1 s on 4 vCPUs (AMD EPYC).", "r²SCAN+U single point, 46 runs (spin-polarised): from 28 s (66 atoms, 12 k-points) to 4.0 min (110 atoms, 2×2×2 k-mesh) on 16 vCPUs, summing to 84 min.", "PBEsol+U single point, 4 runs (22 atoms, spin-polarised): from 12 s (36 k-points) to 17 s (24 k-points, light settings) on 4 vCPUs (Intel Xeon), summing to 59 s.", "PBEsol+U single point (22 atoms, 128 k-points, spin-polarised): 14 s on 16 vCPUs (Intel Xeon).", "PBEsol+U search for the lowest filling of the orbitals, 2 runs (22 atoms, 15 k-points, spin-polarised, light settings): 12 to 15 s each on 4 vCPUs (Intel Xeon).", "PBEsol+U relaxation (22 atoms, 36 k-points, spin-polarised, 7 steps): 14 s on 16 vCPUs (Intel Xeon).", "PBEsol+U single point with band energies, 2 runs (22 atoms, 128 k-points, spin-polarised): 20 s (bands at 21 k-points) and 33 s (bands at 64 k-points) on 16 vCPUs (Intel Xeon).", "PBEsol+U DFPT permittivity and Born charges with their ground state (22 atoms, 72 k-points, further k-points of its own for the field's response, spin-polarised): 2.6 min on 16 vCPUs (Intel Xeon).", "phono3py and FourPhonon, phonon Boltzmann transport with three-phonon scattering and randomly sampled four-phonon processes, after a fit of force constants to given forces (11 atoms, 726 three-phonon q-points): 3.1 min on 16 vCPUs (AMD EPYC).", "Together these used 24 vCPU-hours."]}}